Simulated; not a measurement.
{"formula": "BaSrTa2O7", "space_group": "Immm", "property": "vacancy", "of": {"defect": "Sr vacancy", "site": ["Sr", "2d", 0.5, 0, 0.5], "charge": 0}, "method": {"name": "r²SCAN supercell, relaxed in a fixed cell", "program": "dft", "known_error": "In 25 pure metals the vacancy's energy was 0.3 eV from the measured one on average and up to 1.1 eV off, and five vacancies other than O's in compounds with a gap were 0.2 to 1.1 eV too low; no alloy or metallic compound was checked, and of magnetic compounds only two oxides, whose O vacancies were 0.3 and 0.9 eV too high."}, "notes": ["It is in a supercell of 88 atoms that repeats every 11.1 Å.", "In the compound the chemical potential of Sr is at most its element's, and wherever it is lower, the vacancy costs less by as much.", "Only the neutral defect was calculated, though in a crystal with a gap a charged one may cost less.", "An element's sites are numbered in the order in which the structure lists them.", "The values leave out spin–orbit coupling.", "The remaining notes are on the crystal's structure and ground state.", "The gap in r²SCAN is typically 20 to 30% too narrow, by our tests."], "caution": "Some of these results are doubtful; see the notes after them.", "structure": {"cell": {"a": 3.993, "b": 7.838, "c": 20.294}, "sites": [["Ba", "4i", 0, 0, 0.2378], ["Sr", "2a", 0, 0, 0], ["Sr", "2d", 0.5, 0, 0.5], ["Ta", "8l", 0, 0.2519, 0.3972], ["O", "4h", 0, 0.2129, 0.5], ["O", "4i", 0, 0, 0.3877], ["O", "4j", 0.5, 0, 0.0795], ["O", "8l", 0, 0.2464, 0.0924], ["O", "8l", 0, 0.2964, 0.3072]], "relaxed_in": "r²SCAN", "starting_structure": "a measured one from the Crystallography Open Database"}, "values": {"formation_energy_with_its_atom_put_in_its_element_eV": 9.69, "the_same_with_no_atom_moved_eV": 10.69, "element_as": "fcc Sr (space group Fm-3m, ferromagnetic in r²SCAN, unlike the real metal; the moments lower that metal by about 8 meV per Sr atom)", "change_of_net_moment_muB": null}, "ground_state": {"method": "r²SCAN", "program": "dft", "energy_above_hull_meV_per_atom": 0, "magnetic_order": "none"}, "notes_on_the_results": {"notes": ["Of the sites that DFT relaxed, the cheapest is Sr2.", "Relaxing moves the nearest atoms: 12 O by 0.08 Å outwards on average.", "It has no moment. A state with 2.0 μB lies 0.11 eV lower in this cell. It was set aside, since it lies higher once each has its estimated correction for band filling. That estimate is rough for such a vacancy, so its moment is unsure. The crystal's gap in r²SCAN is 2.74 eV, and the vacancy leaves 2.0 holes in the valence band or near it. Electrons or holes crowd the band of so small a cell, and an estimate of that, 0.25 eV, has been taken off the energy. Even so, the vacancy's energy can lie 0.5 eV from a lone one's.", "Many real oxides, nitrides and halides trap a hole on one or two anions beside a cation's vacancy, and a functional without exact exchange tends to spread it. So such a vacancy's empty levels may lie much deeper in the gap, and nothing here shows that it is a shallow acceptor.", "A learned potential (PET-OMat) gave DFT its first guesses, and found no other low minimum by pushing the atoms around this vacancy. Eight further starting structures for DFT had a new bond between two of the vacancy's anions. Those gave no clearly lower form. Also relaxed: Sr1 from its first guess, 0.01 eV higher (its largest move is O's 0.11 Å); Sr2 from a starting structure with bonded anions, 0.44 eV higher (its largest move is O's 0.92 Å, its shortest new contact is O–O at 1.51 Å and its highest filled level lies about 0.6 eV above the valence band); Sr2 from a starting structure with bonded anions, 0.62 eV higher (its largest move is O's 1.19 Å and its shortest new contact is O–O at 1.49 Å); Sr2 from a starting structure with bonded anions, 0.70 eV higher; Sr1 from a starting structure with bonded anions, 0.83 eV higher; Sr1 from a starting structure with bonded anions, 1.26 eV higher; Sr1 from a starting structure with bonded anions, 1.48 eV higher; Sr2 from a starting structure with bonded anions, 1.48 eV higher."]}, "run_times": {"this_property": ["The learned potential PET-OMat, relaxations of a supercell with a vacancy (87 atoms, 2 defect positions): 2.1 min on 16 vCPUs (AMD EPYC).", "r²SCAN relaxation in a fixed cell, 13 runs (8 k-points): from 31 s (87 atoms, 5 steps) to 97 s (87 atoms, 10 steps) on 16 vCPUs (AMD EPYC), summing to 13 min.", "r²SCAN single point, 24 runs (87 atoms): from 22 s (8 k-points) to 66 s (8 k-points, spin-polarised) on 16 vCPUs (AMD EPYC), summing to 19 min.", "r²SCAN single point, 2 runs (22 atoms): 9 s (32 k-points) and 16 s (72 k-points) on 4 vCPUs (AMD EPYC).", "Together these used 9.3 vCPU-hours.", "Its runs, timed or not, include those on the perfect crystal, but not any shared ones behind its element's energy."]}}